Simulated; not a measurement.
{"formula": "Cs2HgZn2H6", "space_group": "P-1", "property": "electric field gradients and quadrupole couplings", "method": {"name": "r²SCAN", "program": "dft", "known_error": "These runs use's own PAW data, which differ from the ground state's."}, "notes": ["The gradients are for atoms at rest. Vzz is the tensor's principal value of largest size. A coupling is the size of eQVzz/h, for the isotope's tabulated quadrupole moment Q (Stone, IAEA, INDC(NDS)-0833, 2021). A site's number counts its element's sites in the structure's order.", "Spin–orbit coupling is left out, which can move the gradients at and beside Hg. In our tests it moved some heavy elements' by next to nothing, and Bi's in Bi₂Se₃ by over half.", "We haven't compared a gradient at Hg with measurement, so the known error doesn't cover it.", "Our tests had no ²H.", "The remaining notes are on the crystal's structure and ground state.", "The gap in r²SCAN is typically 20 to 30% too narrow, by our tests."], "caution": "Some of these results are doubtful; see the notes after them.", "values": {"sites": {"Cs": {"Vzz_1e21_V_per_m2": 0.92, "asymmetry": 0.91, "isotope": "133Cs", "quadrupole_coupling_size_MHz": 0.077, "highest_NQR_line_MHz": 0.015}, "Hg": {"Vzz_1e21_V_per_m2": 5.27, "asymmetry": 0.71, "Vzz_axis": "at 78° to the line to its nearest atom, an H", "isotope": "201Hg", "quadrupole_coupling_size_MHz": 49.3, "highest_NQR_line_MHz": 26.6}, "Zn": {"Vzz_1e21_V_per_m2": 11.4, "asymmetry": 0.62, "isotope": "67Zn", "quadrupole_coupling_size_MHz": 33.6, "highest_NQR_line_MHz": 9.48}, "H1": {"Vzz_1e21_V_per_m2": -0.48, "asymmetry": 0.36, "isotope": "2H", "quadrupole_coupling_size_MHz": 0.033, "highest_NQR_line_MHz": 0.028}, "H2": {"Vzz_1e21_V_per_m2": 0.83, "asymmetry": 0.05, "isotope": "2H", "quadrupole_coupling_size_MHz": 0.058, "highest_NQR_line_MHz": 0.044}, "H3": {"Vzz_1e21_V_per_m2": 0.81, "asymmetry": 0.07, "isotope": "2H", "quadrupole_coupling_size_MHz": 0.056, "highest_NQR_line_MHz": 0.043}}}, "structure": {"cell": {"a": 6.227, "b": 6.371, "c": 7.369, "alpha": 96.81, "beta": 104.87, "gamma": 116.77}, "sites": [["Cs", "2i", 0.4628, 0.7241, 0.2527], ["Hg", "1a", 0, 0, 0], ["Zn", "2i", 0.1726, 0.5693, 0.6598], ["H", "2i", 0.041, 0.3369, 0.4398], ["H", "2i", 0.1162, 0.4452, 0.8301], ["H", "2i", 0.4621, 0.7578, 0.685]], "relaxed_in": "r²SCAN", "starting_structure": "a calculated one from the Alexandria database"}, "ground_state": {"method": "r²SCAN", "program": "dft", "energy_above_hull_meV_per_atom": 38, "magnetic_order": "none"}, "notes_on_the_results": {"notes": ["Where the asymmetry is near 1, Vzz's sign and axis say little."]}, "run_times": {"this_property": ["r²SCAN single point with electric field gradients (11 atoms, 180 k-points): 57 s on 4 vCPUs (Intel Xeon)."]}}